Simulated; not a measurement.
{"formula": "ZrFe2", "space_group": "Fd-3m", "property": "vacancy", "of": {"defect": "Zr vacancy", "charge": 0}, "method": {"name": "r²SCAN supercell, relaxed in a fixed cell", "program": "dft", "known_error": "In 25 pure metals the vacancy's energy was 0.3 eV from the measured one on average and up to 1.1 eV off; no alloy or metallic compound was checked, and of magnetic compounds only two oxides, whose O vacancies were 0.3 and 0.9 eV too high."}, "notes": ["It is in a ferrimagnetic supercell of 48 atoms that repeats every 10.0 Å.", "In the compound the chemical potential of Zr is at most its element's, and wherever it is lower, the vacancy costs less by as much.", "The remaining notes are on the crystal's structure and ground state.", "r²SCAN can give a metal moments that are too large, or that the real one lacks, and can choose the wrong order."], "structure": {"origin_choice": 2, "cell": {"a": 7.101}, "sites": [["Zr", "8a", 0.125, 0.125, 0.125], ["Fe", "16d", 0.5, 0.5, 0.5]], "relaxed_in": "r²SCAN", "starting_structure": "a measured one from the Crystallography Open Database"}, "values": {"formation_energy_with_its_atom_put_in_its_element_eV": 3.31, "the_same_with_no_atom_moved_eV": 3.87, "element_as": "ω-Zr (space group P6/mmm, lower in r²SCAN than its usual form)", "change_of_net_moment_muB": -0.9}, "ground_state": {"method": "r²SCAN", "program": "dft", "energy_above_hull_meV_per_atom": 0, "magnetic_order": "ferrimagnetic"}, "notes_on_the_results": {"notes": ["Relaxing moves the nearest atoms: 12 Fe by 0.02 Å outwards; 4 Zr by 0.27 Å inwards.", "A learned potential (PET-OMat) gave DFT its first guess, and found no other low minimum by pushing the atoms around this vacancy."]}, "run_times": {"this_property": ["The learned potential PET-OMat, relaxations of a supercell with a vacancy (47 atoms, 1 defect position): 40 s on 16 vCPUs (AMD EPYC).", "r²SCAN relaxation in a fixed cell, 2 runs (3×3×3 k-mesh, spin-polarised, 4 steps): 37 s (48 atoms) and 39 s (47 atoms) on 16 vCPUs (AMD EPYC).", "r²SCAN single point, 2 runs (6 atoms, spin-polarised): 8 s (6×6×6 k-mesh) and 16 s (12×12×12 k-mesh) on 4 vCPUs (AMD EPYC).", "r²SCAN single point, 2 runs (47 atoms, spin-polarised): 18 s (3×3×3 k-mesh) and 93 s (6×6×6 k-mesh) on 16 vCPUs (AMD EPYC).", "Together these used 62 vCPU-minutes.", "Its runs, timed or not, include those on the perfect crystal, but not any shared ones behind its element's energy."]}}